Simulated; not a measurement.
{"formula": "ZnSc2S4", "space_group": "Fd-3m", "property": "point defect", "of": {"defect": "interstitial S"}, "method": {"name": "HSE06 supercell at one k-point, with the atoms held where r²SCAN left them after a search in PBEsol, and corrected for its size", "program": "VASP 6.6.1, with our DFT code for the band gap and the permittivities, and pydefect 0.10.1 for the correction", "known_error": "This sort of defect wasn't checked systematically, but donors' levels deeper than 0.1 eV were 0.3 eV from measured ones on average, and anion vacancies' 0.5 eV."}, "caution": "Some of these results are doubtful; see the notes after them.", "values": {"host_band_gap_eV": 1.57, "stable_charges": [2, 1, 0], "transition_levels": [{"charges": "+2/+1", "above_valence_band_eV": 0.37, "below_conduction_band_eV": 1.2}, {"charges": "+1/0", "above_valence_band_eV": 0.4, "below_conduction_band_eV": 1.17}]}, "structure": {"origin_choice": 2, "cell": {"a": 10.491}, "sites": [["Zn", "8a", 0.125, 0.125, 0.125], ["Sc", "16d", 0.5, 0.5, 0.5], ["S", "32e", 0.2545, 0.2545, 0.2545]], "relaxed_in": "r²SCAN", "starting_structure": "a calculated one from the Materials Project"}, "ground_state": {"method": "r²SCAN", "program": "our DFT code", "energy_above_hull_meV_per_atom": 3, "magnetic_order": "none"}, "notes_on_the_results": {"notes": ["Charges from +2 to −2 were calculated, in a supercell of 56 atoms whose images lie 10.5 Å apart. There, at one mean-value k-point, away from Γ, VASP relaxed 16 defect structures with PBEsol, and then, with r²SCAN, the best at each charge that the defect held. A relaxation stops, often at its first step in the second functional, once it is predicted to gain under 4 meV more in the first or 8 meV in the second, and that gain is counted. One that runs out of steps may have up to 50 meV left. The size correction (after Kumagai and Oba) uses a static permittivity of 15.4.", "VASP then ran HSE06 on three of the defect's structures and on the perfect cell, with the atoms held. Those are the states that were stable in r²SCAN or might become so, and the hybrid hasn't tested any other charge. The valence-band top is the perfect cell's highest level, moved by r²SCAN's step from its k-point to the true top, and the gap of 1.6 eV is HSE06's by our DFT code.", "As the Fermi level rises through the gap, the defect's charge goes from +2 to +1, then 0. (+2/+1) lies 0.37 eV above the valence-band top and 1.20 eV below the conduction-band bottom. (+1/0) lies 0.40 eV above the valence-band top and 1.17 eV below the conduction-band bottom. No negative state was found to be stable in the gap.", "Counting from the valence-band top, the study from r²SCAN's energies, in the same gap, has (+2/+1) at 0.24 eV; (+1/0) at 0.44 eV.", "At a charge of 0, it has 1 S at 2.09 Å and 1 Sc at 2.50 Å, and one S atom has moved 1.1 Å away from it. At a charge of +1, with one unpaired electron and 66% of the atoms' spin on two S, it has 1 S at 2.03 Å, and one S atom has moved 1.1 Å away from it. At a charge of +2, it has 2 S at 2.09 Å, and one Zn atom has moved 2.0 Å away from it.", "Each charge's spin was chosen at a k-point that splits degenerate levels, and in PBEsol unless another came close there, so a higher one may be the true one. Only its likeliest places were calculated, so a lower one may have been missed. At a charge of +2 it has pushed one Zn so far that it may have taken that atom's site, and left that atom as the interstitial. The two may then cost less apart. Only the nearest neighbours are listed, so longer bonds may be left out.", "The charge +1 is stable by only 0.02 eV, which is within this method's error, so it may not be stable at all.", "The remaining notes are on the crystal's structure and ground state.", "Learned potentials relaxed some other structures of this formula and put them higher, and DFT didn't calculate them, so one may still be lower.", "At its size, the gap in r²SCAN is typically 20 to 40% too narrow, by our tests, and can be under half the real one."]}, "run_times": {"this_property": ["Our DFT code, r²SCAN single point (14 atoms, 3×3×3 k-mesh): 7 s on 4 vCPUs (AMD EPYC).", "Our DFT code, HSE06 single point (14 atoms, 4×4×4 k-mesh): 33 s on 16 vCPUs (AMD EPYC).", "Our DFT code, r²SCAN single point with band energies (14 atoms, 4×4×4 k-mesh, bands at 4 k-points): 10 s on 4 vCPUs (AMD EPYC).", "Our DFT code, r²SCAN DFPT Γ-point phonons, permittivity and Born charges with their ground state (14 atoms, 5×5×5 k-mesh, further k-points of its own for the field's response): 49 s on 16 vCPUs (AMD EPYC).", "pydefect, finite-size charge corrections, 16 runs: 2 to 3 s each on 4 vCPUs, summing to 36 s.", "Its runs, timed or not, include those on the perfect crystal, and the semilocal search for the defect's structures."]}}